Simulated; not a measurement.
{"formula": "W3Cr5", "space_group": "Amm2", "property": "magnetocrystalline anisotropy and orbital moments", "method": {"name": "r²SCAN with spin–orbit coupling, in the projected form, by second variation, summed by tetrahedra, without the spins' canting", "program": "dft", "known_error": "On 20 ferromagnetic metals in our tests, given their measured structures and orders, it had the measured easy direction for 16 and the anisotropy constant within a factor of two for 10, but another order can reverse its sign. r²SCAN has no unique form for spins that can tilt. On 60 random magnets with small cells, in the DFT code but with smearing, older PAW data and coarser k-meshes, the spin–orbit part in its multicollinear form, which we trust less, differed from the projected form's by a median of 21%, and had the other sign for 6."}, "notes": ["With so heavy an element, second variation can be a third off a self-consistent result.", "The anisotropy is for 0 K, and includes the dipolar energy. We haven't tested the orbital moments against measurements.", "The remaining notes are on the crystal's structure and ground state.", "r²SCAN puts the magnetic metals Cr, Fe and Co too low in energy beside many of their compounds, so one that has been made can seem unstable, most of all where that element is among its competing phases.", "r²SCAN can give a metal moments that are too large, or that the real one lacks, and can choose the wrong order."], "values": {"anisotropy_constant_MJ_per_m3": 0.74, "anisotropy_energy_meV_per_magnetic_atom": 0.1, "easy_axis": "b", "hard_axis": "a", "direction_is_clear_of_the_k_point_error": true, "orbital_moments_μB": {"spins along b": {"W1": -0.02, "W2": -0.02, "W3": -0.025, "W4": -0.027, "Cr1": -0.01, "Cr2": -0.013, "Cr3": -0.014, "Cr4": -0.011, "Cr5": -0.017}, "spins along c": {"W1": -0.022, "W2": -0.024, "W3": -0.026, "W4": -0.022, "Cr1": -0.016, "Cr2": -0.018, "Cr3": -0.015, "Cr4": -0.011, "Cr5": -0.016}}}, "structure": {"cell": {"a": 6.058, "b": 8.555, "c": 8.57}, "sites": [["W", "2a", 0, 0, 0], ["W", "2b", 0.5, 0, 0.4922], ["W", "4c", 0.2522, 0, 0.7465], ["W", "4d", 0, 0.2473, 0.2466], ["Cr", "2a", 0, 0, 0.4935], ["Cr", "2b", 0.5, 0, 0.9986], ["Cr", "4c", 0.252, 0, 0.2454], ["Cr", "4e", 0.5, 0.2461, 0.2453], ["Cr", "8f", 0.2515, 0.25, 0.996]], "relaxed_in": "r²SCAN", "starting_structure": "a calculated one from the Alexandria database"}, "ground_state": {"method": "r²SCAN", "program": "dft", "energy_above_hull_meV_per_atom": 163, "magnetic_order": "ferrimagnetic"}, "notes_on_the_results": {"notes": ["In the calculated order, spins are opposed in all of the Cr3–Cr4 pairs at 2.59 Å and in all of the Cr2–Cr3 pairs at 2.59 Å. An element's sites are numbered as they come in the structure. The real crystal's pattern can be another.", "Spin–orbit coupling is added to the collinear state by second variation. In r²SCAN the spin moments within atomic spheres are W1 −0.60, W2 −0.58, W3 0.53, W4 −0.62, Cr1 −2.36, Cr2 −2.14, Cr3 1.78, Cr4 −2.28, Cr5 1.89 μB. The magnetic atoms are taken to be those of Cr1, Cr2, Cr3, Cr4 and Cr5.", "The easiest direction is b. Spins along c cost 0.103 meV per magnetic atom more, and along a, the hardest, 0.162. The barrier between the first two is K = 0.74 MJ/m³, to within about 0.10 from the k-points and how they are summed.", "In meV per magnetic atom, the energy along c less that along b is made of +0.095 from spin–orbit coupling in second variation with smearing, +0.008 from removing the smearing and +0.000 from the dipolar fields between the atoms (without a sample's shape). Half the change in each element's spin–orbit energy is W +0.097, Cr −0.010. That splits what two elements cause together equally between them, and would add up to the first part if second order were exact.", "Orbital moments are means over a site's atoms, projected on orthogonalised (Löwdin) atomic orbitals, in second variation, and positive where parallel to the atom's spin.", "The dipolar part is summed over the spin density of the run without spin–orbit coupling. It leaves out each atom's field on itself, taking an atom to be all the points that lie nearest to it.", "In its projected form, r²SCAN sees the spin density only along the direction that is being tested, so a tilt of the spins away from that direction has no exchange field. Symmetry lets the spins cant when they lie along some of these directions. The projected form leaves out the energy of that canting, which can exceed the whole anisotropy, and reverse its sign.", "The finest k-mesh has 5,832 points. The directions' energies are summed on it by tetrahedra, which have no smearing but converge more slowly with the k-mesh. The density, the spin and orbital moments and the elements' shares have a Gaussian smearing of 0.1 eV. The PAW data and the cutoff, of 528 eV, are the defaults of the DFT code."]}, "run_times": {"this_property": ["r²SCAN single point (16 atoms, 216 k-points, spin-polarised): 43 s on 8 vCPUs (Intel Xeon).", "NumPy and SciPy, dipolar sum over the spin density: 7 s on 8 vCPUs (Intel Xeon).", "r²SCAN single point with force-theorem magnetic anisotropy, continued from the converged state, 2 runs (16 atoms, 216 k-points, spin-polarised): 9.0 min (1,728-point k-mesh for the non-self-consistent bands) and 20 min (5,832-point k-mesh for the non-self-consistent bands) on 8 vCPUs (Intel Xeon).", "Together these used 4.0 vCPU-hours."]}}